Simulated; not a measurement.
{"reaction": "[WO₃(OH)]⁻ + Cl⁻ + H₂O + H⁺ ⇌ [WO₂Cl(OH)₂(H₂O)]⁻", "what": "Exchange of hydroxide, oxide or water for Cl⁻, and a proton, to give W(VI) with 1 × chloride, at a net charge of −1", "ligand": {"name": "chloride", "as_a_neutral_molecule": "HCl", "SMILES_without_its_movable_protons,_and_with_its_donors_numbered": "[Cl-:1]"}, "about": "An equilibrium in water at 25 °C and infinite dilution, of the sort that decides what wet etches, cleans and polishes dissolve and keep in solution. A complex here has one central atom, and is given in its lowest form found, with whatever number of bound waters that has. Ions and ligands are crossed to fill series, so many of these species would really precipitate, polymerise or react further, or form too slowly to be seen, and none of that is considered.", "series": ["Exchange of hydroxide, oxide or water for Cl⁻, and a proton, to give M(VI) with 1 × chloride, at a net charge of −1", "Exchange of hydroxide, oxide or water for L, with a charge of −1, and a proton, to give W(VI) with 1 × L, at a net charge of −1", "Exchange of hydroxide, oxide or water for Cl⁻, and a proton, to give W(VI) with n × chloride, at a net charge of −1", "Exchange of hydroxide, oxide or water for Cl⁻, and a proton, to give W(VI) with 1 × chloride, at a net charge of q"], "method": {"solvent": "There are two models of the water, both inside a continuum. The fuller one gives each solute 12 explicit outer waters, beyond any that are bound to its centre. The other has no outer waters. The continuum has no hydrogen bonds, and hydrates small or highly charged ions too weakly, so without outer waters a reaction that neutralises charge is often too favourable by many powers of ten.", "structures": "The learned potential OrbMol-v2, with a cheap continuum and corrections from DFT, searched the number of bound waters, the donors, the protons' places, the shape and the conformation. The lowest forms were then relaxed in B3LYP-D4 by PySCF, in C-PCM water with SMD's radii, with def2-SVP on H to F, def2-TZVP on heavier atoms (less the main groups' f functions), and diffuse functions on N, chalcogens and halogens. They were ranked by their free energy in ωB97M-V, the main method, less 8 kJ/mol for each bound water, which is our estimate of its gain from outer waters. The lowest was given outer waters, as were any close second and any likely form with one or two more bound waters, which may last only among outer ones. The lowest of those was then taken, by that method and the potential's vibrations, or by DFT's own where those were in doubt. It's used in every method. The model with no outer waters uses the form from which that cluster was begun, which needn't be its own lowest. Except under its clusters, a species is described below as it is with no outer waters.", "outer_waters": "The learned potential searched about 250 arrangements of the outer waters on that form, and B3LYP-D4 relaxed the whole of the likeliest cluster in which the solute keeps its protons and ligands. Its vibrations are from one-sided differences of DFT's forces, less the potential's estimate of their anharmonic error. A solute X has the chemical potential of X(H₂O)₁₂, less that of (H₂O)₁₂ at a twelfth of the liquid's concentration. One minimum so stands for the liquid's many arrangements. Bound waters may come off as it relaxes, which leaves more than 12 outer ones, and those further ones are subtracted at water's own chemical potential. The solute's conformation isn't searched again among the waters, so it may keep an inner hydrogen bond that they would really open. A free ligand, or an ion with only water's ligands, usually has the mean of two or three independent searches. Any CCSD(T) value with outer waters is ωB97M-V's, plus what CCSD(T) changes in the reaction without them, in which each proton is for this counted as H₃O⁺ less H₂O. There is none if a species has another form among the waters.", "free_energies": "All methods share the terms for nuclear motion: a rigid rotor with B3LYP-D4's unscaled harmonic vibrations, from differences of its forces, with Grimme's free-rotor entropy for modes under about 100 cm⁻¹. Small imaginary wavenumbers, which waters' nearly free turns often give, count as real. The terms include the spin's multiplicity and the symmetry number, which for a complex and its clusters is that of its donors on the nearest ideal polyhedron, halved if it's chiral and its ligand isn't. A linear complex has the whole molecule's, if that is larger. Other forms, conformers and orbital degeneracy aren't counted. Solutes are at 1 mol/L, and water is the pure liquid.", "stand_ins": "So it searched again, with a closed-shell element standing in for the centre, for the forms and outer waters of [WO₃(OH)]⁻, and for the forms and outer waters of [WO₂Cl(OH)₂(H₂O)]⁻. DFT relaxed both results with the real element, and the second was taken if it was clearly lower or a new form.", "energies": "Final energies are single points by PySCF, in the def2-TZVPD basis with density fitting, in SMD's continuum of water at 25 °C, with SMD18's radii for Br and I and at least 2 Å for each metal. Elements past Kr have def2's scalar-relativistic core potentials, and there is no other relativity, no spin–orbit coupling and no counterpoise correction. The second continuum is C-PCM, with 1.2 times the van der Waals radii (1.32 Å for H, and at least 2.4 Å for metals) and no surface tensions. The values in a vacuum are on the same structures. There most ions with two or more negative charges don't bind their last electrons, which only the basis holds in. CCSD(T) is a composite estimate of its basis limit in a vacuum, with ωB97M-V's solvation energy added: Hartree–Fock in quadruple zeta, MP2's correlation extrapolated from triple and quadruple zeta (both by PySCF), and Psi4's DLPNO-CCSD(T) less its local MP2 in triple zeta, with its normal cut-offs, but for a tight one on pairs and looser ones on triples. The bases are jun-cc-pV(n+d)Z for H, B to F and Al to Cl, cc-pwCVnZ for the d block, and aug-cc-pwCVnZ less its highest diffuse shell for the heavier p block, with core potentials from Cu on. The d block's outer cores and the heavier p block's d shells are correlated, and other cores are frozen. On 14 small reactions of ours, the local approximation was 0.014 eV (0.6% of their mean size) from canonical CCSD(T) on average, and at most 0.04 eV (3%), and bound every complex a little too weakly. The local approximation can err more for a metal's oxo ions than for other species. On seven such reactions it was within 0.04 eV of canonical CCSD(T) for four, and off by 1.0, 2.2 and 2.3 powers of ten for the rest, the last being for HMnO₄'s pKa with no outer waters, which it puts at −2.0 against the canonical −4.3 (about 50% off).", "water": "With outer waters, a water molecule's chemical potential is the step from (H₂O)₁₂ to (H₂O)₁₃, by the means of about 16 searches of each. Without them, it's that of one molecule in the continuum, at 55.34 mol/L.", "protons": "With outer waters, the proton's chemical potential is calculated, as the step from (H₂O)₁₂ to H⁺(H₂O)₁₂. Without them it isn't calculated: its hydration free energy is −1112.5 kJ/mol, which Tissandier and colleagues derived from measurements (as given by Kelly, Cramer and Truhlar, J. Phys. Chem. B 111, 408).", "properties": "Charges, spins and Wiberg's bond orders are of ωB97M-V's orbitals in SMD, in intrinsic atomic orbitals that are built on the free atoms' Hartree–Fock orbitals. The frontier levels are that calculation's too, where the lowest empty one is often a diffuse state, and the dipole is about the centre of mass.", "tests": "Of 464 species that were searched again with twice the starts, 13 came out over 14 kJ/mol lower with outer waters, which is 2.5 powers of ten in a constant, and 13 as much higher. The largest fall was 25 kJ/mol. Of 925 searches of outer waters on ions that had several, 1 ended over 25 kJ/mol above their middle one, or the lower of two. Such a stray is left out, but wouldn't be noticed in a complex with a ligand, which nearly always has only one. In 189 reactions with no outer waters, ωB97M-V/def2-QZVPPD was 2.9 kJ/mol from the main method on average (4.2% of their free energies' mean size). In 189 reactions with no outer waters, ωB97M-V by Psi4 was 0.9 kJ/mol from the main method on average (1.3% of their free energies' mean size).", "runs": "The runs below include those on rival forms, whose warnings needn't apply to the forms that are used."}, "results": [{"model": "with 12 outer waters", "equation": "[WO₃(OH)]⁻ + Cl⁻ + H₂O + H⁺ ⇌ [WO₂Cl(OH)₂(H₂O)]⁻", "known_error": "We found too few measured constants of this sort to check it. As a rough guide, this is the check of our binding constants. Against 553 binding constants that were measured, or follow from measured constants, ωB97M-V's values with 12 outer waters were 2.5 powers of ten off on average (50% of their mean size), with a mean error of +1.8.", "scatter": "Independent searches of one solute's outer waters scatter by about 6 kJ/mol, which here is a standard deviation of about 1.4 in the value.", "log₁₀ K of exchange": {"ωB97M-V": 1.2, "PBE0-D3(BJ)": -3.7, "r²SCAN-D4": -1.0, "CCSD(T)": 0.8}, "agreement": "The 4 methods differ in sign, and span 4.9, or 408% of ωB97M-V's value. They share the structures and the model of the water, whose errors aren't in that spread."}, {"model": "with no outer waters", "equation": "[WO₃(OH)]⁻ + Cl⁻ + H₂O + H⁺ ⇌ [WO₂Cl(OH)₂(H₂O)]⁻", "known_error": "We found too few measured constants of this sort to check it. As a rough guide, this is the check of our binding constants. Against 553 binding constants that were measured, or follow from measured constants, ωB97M-V's values with no outer waters were 9.3 powers of ten off on average (185% of their mean size), with a mean error of +9.3.", "log₁₀ K of exchange": {"ωB97M-V": 4.4, "PBE0-D3(BJ)": 6.1, "r²SCAN-D4": 7.0, "LC-ωPBE-D3(BJ)": 6.9, "CCSD(T)": 5.7}, "agreement": "The 5 methods agree in sign, and span 2.6, or 59% of ωB97M-V's value. They share the structures and the model of the water, whose errors aren't in that spread.", "in_another_continuum": {"ωB97M-V in C-PCM": 4.5}}], "free_energy's_parts_kJ_per_mol": {"ωB97M-V energy in a vacuum": -1551.6, "ωB97M-V SMD solvation": 312.6, "the protons' cited hydration": 1112.5, "B3LYP-D4 nuclear motion, with spin and symmetry": 101.4, "total with no outer waters": -25.1, "ωB97M-V change to the model with outer waters": 18.4, "total with 12 outer waters": -6.7}, "species": [{"species": "[WO₃(OH)]⁻", "spin": "singlet", "coordination_number": 4, "shape": "tetrahedral", "bonds_to_the_centre": [{"donor": "O", "B3LYP-D4_lengths_Å": [1.763, 1.764, 1.764], "ωB97M-V_bond_orders": [1.48, 1.46, 1.46]}, {"donor": "OH", "B3LYP-D4_lengths_Å": [1.92], "ωB97M-V_bond_orders": [0.77]}], "ωB97M-V_charges_e": {"W": 2.06, "O, on average": -0.88, "OH": -0.44}, "most_positive_proton": {"on": "O", "ωB97M-V_charge_e": 0.421, "B3LYP-D4_bond_length_Å": 0.972}, "ωB97M-V_levels_eV": {"highest filled": -10.281, "lowest empty": 0.87}, "ωB97M-V_dipole_D": 5.67, "ωB97M-V_SMD_solvation_energy_kJ_per_mol": -296.2, "CCSD_T1_diagnostic": 0.0234, "B3LYP-D4_zero_point_energy_kJ_per_mol": 54.7, "symmetry_number": 3, "searched": {"relaxations by the learned potential": 528, "constitutions ranked by DFT": 26, "forms that DFT began to relax": 17}, "other_forms": [{"form": "[WO₂(OH)₃]⁻", "spin": "singlet", "shape": "trigonal bipyramidal", "donors": {"O": 2, "OH": 3}, "free_energy_above_it_with_no_outer_waters_kJ_per_mol": {"ωB97M-V": 18.7, "PBE0-D3(BJ)": 23.8, "r²SCAN-D4": 16.5, "LC-ωPBE-D3(BJ)": 19.2}}, {"form": "[WO₂(OH)₃(H₂O)]⁻", "spin": "singlet", "shape": "octahedral", "donors": {"O": 2, "OH": 3, "H₂O": 1}, "free_energy_above_it_with_no_outer_waters_kJ_per_mol": {"ωB97M-V": 30.1, "PBE0-D3(BJ)": 40.4, "r²SCAN-D4": 26.9, "LC-ωPBE-D3(BJ)": 34.2}}], "forms_compared_with_outer_waters": {"about": "Each is from its own search, and as DFT left it. Their free energies are by ωB97M-V and the learned potential's vibrations, and are unsure by about 10 kJ/mol. ", "forms": [{"form": "[WO₃(OH)]⁻", "spin": "singlet", "shape": "tetrahedral", "donors": {"O": 3, "OH": 1}, "free_energy_kJ_per_mol": 0}, {"form": "[WO₂(OH)₃(H₂O)]⁻", "spin": "singlet", "shape": "octahedral", "donors": {"O": 2, "OH": 3, "H₂O": 1}, "free_energy_kJ_per_mol": 12}]}, "its_clusters_with_outer_waters": [{"hydrogen_bonds_given_to_the_outer_waters": 1, "hydrogen_bonds_taken_from_them": 6, "ωB97M-V_charge_on_them_e": -0.22, "B3LYP-D4_bonds_to_the_centre_Å": {"O": [1.767, 1.769, 1.77], "OH": [1.892]}, "ωB97M-V_chemical_potential_less_that_with_no_outer_waters_kJ_per_mol": 5.7}, {"hydrogen_bonds_given_to_the_outer_waters": 1, "hydrogen_bonds_taken_from_them": 7, "ωB97M-V_charge_on_them_e": -0.25, "B3LYP-D4_bonds_to_the_centre_Å": {"O": [1.768, 1.771, 1.773], "OH": [1.878]}, "ωB97M-V_chemical_potential_less_that_with_no_outer_waters_kJ_per_mol": -3.4}]}, {"species": "Cl⁻", "spin": "singlet", "ωB97M-V_most_negative_donor's_charge_e": -1.0, "ωB97M-V_levels_eV": {"highest filled": -8.9, "lowest empty": 2.17}, "ωB97M-V_dipole_D": 0.0, "ωB97M-V_SMD_solvation_energy_kJ_per_mol": -269.7, "CCSD_T1_diagnostic": 0.0066, "B3LYP-D4_zero_point_energy_kJ_per_mol": 0.0, "symmetry_number": 1, "its_clusters_with_outer_waters": [{"hydrogen_bonds_given_to_the_outer_waters": 0, "hydrogen_bonds_taken_from_them": 4, "ωB97M-V_charge_on_them_e": -0.25, "ωB97M-V_chemical_potential_less_that_with_no_outer_waters_kJ_per_mol": -32.2}, {"hydrogen_bonds_given_to_the_outer_waters": 0, "hydrogen_bonds_taken_from_them": 4, "ωB97M-V_charge_on_them_e": -0.27, "ωB97M-V_chemical_potential_less_that_with_no_outer_waters_kJ_per_mol": -30.5}, {"hydrogen_bonds_given_to_the_outer_waters": 0, "hydrogen_bonds_taken_from_them": 4, "ωB97M-V_charge_on_them_e": -0.26, "ωB97M-V_chemical_potential_less_that_with_no_outer_waters_kJ_per_mol": -31.9}]}, {"species": "[WO₂Cl(OH)₂(H₂O)]⁻", "spin": "singlet", "coordination_number": 6, "shape": "distorted octahedral", "opposite_each_other": ["Cl and O", "H₂O and O", "OH and OH"], "bonds_to_the_centre": [{"donor": "Cl", "B3LYP-D4_lengths_Å": [2.648], "ωB97M-V_bond_orders": [0.35]}, {"donor": "O", "B3LYP-D4_lengths_Å": [1.741, 1.741], "ωB97M-V_bond_orders": [1.63, 1.62]}, {"donor": "OH", "B3LYP-D4_lengths_Å": [1.946, 1.948], "ωB97M-V_bond_orders": [0.75, 0.75]}, {"donor": "H₂O", "B3LYP-D4_lengths_Å": [2.444], "ωB97M-V_bond_orders": [0.17]}], "ωB97M-V_charges_e": {"W": 1.99, "Cl": -0.7, "O, on average": -0.74, "H₂O": 0.1, "OH, on average": -0.46}, "most_positive_proton": {"on": "O", "ωB97M-V_charge_e": 0.427, "B3LYP-D4_bond_length_Å": 0.972}, "ωB97M-V_levels_eV": {"highest filled": -10.021, "lowest empty": 0.755}, "ωB97M-V_dipole_D": 7.29, "ωB97M-V_SMD_solvation_energy_kJ_per_mol": -284.1, "CCSD_T1_diagnostic": 0.0208, "B3LYP-D4_zero_point_energy_kJ_per_mol": 150.7, "symmetry_number": 1, "searched": {"relaxations by the learned potential": 528, "constitutions ranked by DFT": 28, "forms that DFT began to relax": 13}, "other_forms": [{"form": "[WO₂Cl(OH)₂]⁻", "spin": "singlet", "shape": "square pyramidal", "donors": {"Cl": 1, "O": 2, "OH": 2}, "free_energy_above_it_with_no_outer_waters_kJ_per_mol": {"ωB97M-V": 1.9, "PBE0-D3(BJ)": -3.2, "r²SCAN-D4": 2.7, "LC-ωPBE-D3(BJ)": -0.6}}, {"form": "[WO₃Cl]⁻", "spin": "singlet", "shape": "tetrahedral", "donors": {"Cl": 1, "O": 3}, "free_energy_above_it_with_no_outer_waters_kJ_per_mol": {"ωB97M-V": 10.4, "PBE0-D3(BJ)": -0.4, "r²SCAN-D4": 11.0, "LC-ωPBE-D3(BJ)": 7.8}}], "B3LYP-D4_harmonic_wavenumbers_cm⁻¹": "74 135 150 152 156 184 195 238 249 261 278 287 312 354 477 568 569 590 684 739 877 951 1593 3738 3785 3788 3812", "B3LYP-D4_atoms_Å": "W 0.000 0.000 0.000; Cl -0.898 2.455 -0.421; O 0.787 0.415 1.496; O -1.175 -0.239 -2.130; O 0.320 -1.699 -0.198; O 1.315 0.640 -1.285; O -1.840 -0.190 0.611; H 1.295 1.585 -1.502; H -1.363 0.626 -2.531; H -2.047 -0.649 -2.006; H -2.382 0.614 0.626", "its_clusters_with_outer_waters": [{"hydrogen_bonds_given_to_the_outer_waters": 4, "hydrogen_bonds_taken_from_them": 9, "ωB97M-V_charge_on_them_e": -0.09, "B3LYP-D4_bonds_to_the_centre_Å": {"Cl": [2.843], "O": [1.751, 1.757], "OH": [1.907, 1.924], "H₂O": [2.269]}, "ωB97M-V_chemical_potential_less_that_with_no_outer_waters_kJ_per_mol": 4.1}], "the_first_cluster's_B3LYP-D4_atoms_Å": "W 0.000 0.000 0.000; Cl -0.158 2.824 0.290; O 0.104 -0.070 1.753; O -0.102 0.593 -2.187; O 0.117 -1.682 -0.472; O 1.820 0.509 -0.360; O -1.883 0.254 -0.162; H 2.257 1.344 -0.046; H 0.233 1.473 -2.484; H -0.942 0.387 -2.685; H -2.330 1.016 -0.608; O 2.184 -2.677 -2.131; H 2.633 -1.844 -2.392; H 1.495 -2.377 -1.501; O 0.866 3.101 -2.677; H 0.564 3.344 -1.776; H 0.380 3.683 -3.282; O 3.145 2.786 0.246; H 3.433 2.888 -0.697; H 2.371 3.366 0.341; O -1.600 -2.709 -2.503; H -1.074 -2.394 -1.739; H -0.915 -3.047 -3.129; O 3.459 1.743 2.877; H 3.513 2.077 1.959; H 2.529 1.940 3.139; O 3.642 2.828 -2.449; H 3.695 1.861 -2.595; H 2.699 3.029 -2.644; O -2.303 -0.258 -3.437; H -2.236 -0.251 -4.403; H -2.119 -1.198 -3.169; O 0.727 2.063 3.415; H 0.453 2.770 2.807; H 0.474 1.249 2.921; O 3.116 -0.026 -2.680; H 2.600 0.172 -1.857; H 2.490 0.139 -3.402; O 2.708 -0.969 2.680; H 1.798 -0.802 2.370; H 3.086 -0.063 2.744; O 0.508 -3.554 -4.110; H 0.607 -2.979 -4.883; H 1.184 -3.228 -3.460; O -2.881 2.518 -1.292; H -2.157 2.994 -0.837; H -3.694 2.851 -0.881"}], "run_times": ["a search by a learned potential (OrbMol-v2, with a cheap continuum), with single points by B3LYP-D4 in C-PCM water in PySCF, 3 runs (3 to 15 atoms): 18 to 144 s each on 8 vCPUs (AMD EPYC, Intel Xeon).", "relaxation of the likeliest forms by B3LYP-D4 in C-PCM water, in PySCF, 2 runs (3 to 9 atoms): 17 to 151 s each on 4 vCPUs (AMD EPYC).", "a search by a learned potential (OrbMol-v2, with a cheap continuum), with single points and forces by B3LYP-D4 in C-PCM water in PySCF, 2 runs (14 to 15 atoms): 180 to 215 s each on 8 vCPUs (AMD EPYC, Intel Xeon).", "relaxation of the likeliest forms by B3LYP-D4 in C-PCM water, in PySCF, 6 runs (11 to 12 atoms): 58 to 191 s each on 8 vCPUs (AMD EPYC, Intel Xeon).", "a search by a learned potential (OrbMol-v2, with a cheap continuum and a closed-shell stand-in for the centre), with single points by B3LYP-D4 in C-PCM water in PySCF, 2 runs (14 to 15 atoms): 76 to 127 s each on 8 vCPUs (AMD EPYC).", "a search by a learned potential (OrbMol-v2, with a cheap continuum and a closed-shell stand-in for the centre), with single points and forces by B3LYP-D4 in C-PCM water in PySCF, 2 runs (14 to 15 atoms): 150 to 191 s each on 8 vCPUs (AMD EPYC).", "vibrations by B3LYP-D4 in C-PCM water, in PySCF, 7 runs (3 to 12 atoms): 5 to 345 s each on 4 vCPUs (AMD EPYC).", "def2-TZVPD single points in PySCF, in four functionals in SMD water, and in ωB97M-V also in C-PCM and a vacuum, 11 runs (1 to 12 atoms): 9 to 328 s each on 4 vCPUs (AMD EPYC, Intel Xeon).", "a search for forms with more bound waters by a learned potential (OrbMol-v2, with a cheap continuum), with single points by B3LYP-D4 in C-PCM water in PySCF, 2 runs (14 to 15 atoms): 27 to 35 s each on 8 vCPUs (AMD EPYC, Intel Xeon).", "a search of outer waters by a learned potential (OrbMol-v2, with a cheap continuum), 8 runs (37 to 48 atoms): 419 to 1,114 s each on 32 vCPUs (AMD EPYC, Intel Xeon).", "relaxation with outer waters by B3LYP-D4 in C-PCM water, in PySCF, 13 runs (37 to 48 atoms): 310 to 1,141 s each on 16 vCPUs (AMD EPYC, Intel Xeon).", "a search of outer waters by a learned potential (OrbMol-v2, with a cheap continuum), with a closed-shell stand-in for the centre, 5 runs (42 to 48 atoms): 504 to 1,258 s each on 32 vCPUs (AMD EPYC, Intel Xeon).", "def2-TZVPD single points in PySCF, in three functionals in SMD water, 5 runs (42 to 48 atoms): 573 to 1,186 s each on 16 vCPUs (AMD EPYC, Intel Xeon).", "vibrations with outer waters by B3LYP-D4 in C-PCM water, in PySCF, 7 runs (37 to 47 atoms): 642 to 1,870 s each on 32 vCPUs (AMD EPYC).", "single point by B3LYP-D4 in C-PCM water, in PySCF (1 atoms): 11 s on 4 vCPUs (AMD EPYC).", "def2-TZVPD single points in PySCF, in three functionals in SMD water, 3 runs (37 atoms): 535 to 639 s each on 8 vCPUs (AMD EPYC, Intel Xeon)."]}